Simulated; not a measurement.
{"formula": "NiRh6Pt", "space_group": "P4/mmm", "property": "relaxed structure and formation energy", "method": {"name": "r²SCAN", "program": "dft", "known_error": "On magnetic metals in our tests, it missed measured formation enthalpies by 0.08 eV per atom and volumes by 2% on average. Its competing phases and elements may have used any of our builds. Put on one zero, their energies agreed within 0.13 meV per atom in nine of ten, but about one magnetic run in fifty ended in another state."}, "notes": ["A learned potential took the relaxation's first steps, and DFT finished it. No distortion of lower symmetry was looked for, except any that an order of spins or orbitals brings, so the crystal may be unstable against one.", "The values with spin–orbit coupling rest on a further run, with no atom moved and the spins started along c. All the others leave it out.", "The hull is built from a list of measured and predicted phases of these elements, in the same method. Most of those were relaxed by a learned potential and then loosely by DFT, which in a few left the potential's cell as it was.", "In our tests the cohesive energies of 22 transition metals missed by 0.4 eV per atom on average, and a compound carries its elements' errors in proportion.", "The states at the Fermi level are averaged over about 0.1 eV.", "A label such as Rh1 counts that element's sites, in the structure's order.", "The formation energy is relative to ferromagnetic fcc Ni, fcc Rh and fcc Pt.", "Our list of phases has no other structure of this formula, so none was compared.", "r²SCAN can give a metal moments that are too large, or that the real one lacks, and can choose the wrong order."], "structure": {"cell": {"a": 3.792, "c": 7.6}, "sites": [["Ni", "1a", 0, 0, 0], ["Rh", "1c", 0.5, 0.5, 0], ["Rh", "1d", 0.5, 0.5, 0.5], ["Rh", "4i", 0, 0.5, 0.2424], ["Pt", "1b", 0, 0, 0.5]], "relaxed_in": "r²SCAN", "before_relaxation": {"source": "a calculated one from the Alexandria database", "space_group": "P4/mmm", "cell": {"a": 3.841, "c": 7.643}, "sites": [["Ni", "1a", 0, 0, 0], ["Rh", "1c", 0.5, 0.5, 0], ["Rh", "1d", 0.5, 0.5, 0.5], ["Rh", "4i", 0, 0.5, 0.2435], ["Pt", "1b", 0, 0, 0.5]]}}, "values": {"formation_energy_eV_per_atom": 0.012, "energy_above_hull_meV_per_atom": 45, "cohesive_energy_eV_per_atom": 5.36, "band_gap_eV": 0.0, "states_at_fermi_level_per_eV_per_atom": 1.18, "unenhanced_sommerfeld_coefficient_mJ_per_K2_per_mol_of_atoms": 2.77, "density_g_per_cm3": 13.23, "volume_Å3_per_atom": 13.66, "magnetic_order": "ferromagnetic", "kind_of_order_is_decided_in_this_method": true, "net_moment_μB_per_formula_unit": 4.14, "formation_energy_with_spin_orbit_eV_per_atom": 0.008, "band_gap_with_spin_orbit_eV": 0.0, "states_at_fermi_level_with_spin_orbit_per_eV_per_atom": 1.13, "dimensions_of_bonding": 3, "is_polar": false, "nearest_neighbours_Å": {"Ni–Rh": 2.64, "Rh–Rh": 2.64, "Rh–Pt": 2.68}, "neighbours": {"Ni": "12 Rh (8 at 2.64 and 4 at 2.68 Å) [cuboctahedron]", "Rh1": "8 Rh at 2.64 Å and 4 Ni at 2.68 Å [cuboctahedron]", "Rh2": "4 Pt at 2.68 Å and 8 Rh at 2.73 Å [cuboctahedron]", "Rh3": "2 Ni at 2.64 Å, 8 Rh (2 at 2.64, 4 at 2.68 and 2 at 2.73 Å) and 2 Pt at 2.73 Å [cuboctahedron]", "Pt": "12 Rh (4 at 2.68 and 8 at 2.73 Å) [cuboctahedron]"}, "shortest_distances_of_other_pairs_Å": {"Ni–Ni": 3.79, "Pt–Pt": 3.79, "Ni–Pt": 3.8}, "lowest_mixture_of_other_formulas": [{"formula": "Rh", "share_of_atoms": 0.75}, {"formula": "NiPt", "space_group": "P4/mmm", "share_of_atoms": 0.25, "formation_energy_eV_per_atom": -0.132, "structure_is_from": "the Materials Project"}], "energy_above_that_mixture_meV_per_atom": 45}, "run_times": {"relaxation_and_ground_state": ["The learned potential PET-OMat, first guess at the structure, which DFT may not use (8 atoms): 12 s on 4 vCPUs (AMD EPYC).", "r²SCAN single point, 14 runs (8 atoms): from 11 s (294 k-points, light settings) to 44 s (810 k-points, spin-polarised) on 4 vCPUs (Intel Xeon), summing to 5.2 min.", "r²SCAN relaxation, 2 runs (8 atoms): 8 s (810 k-points, 4 steps) and 19 s (384 k-points, spin-polarised, 5 steps) on 16 vCPUs.", "r²SCAN relaxation (8 atoms, 384 k-points, 5 steps): 32 s on 4 vCPUs (Intel Xeon).", "r²SCAN single point with band energies (8 atoms, 810 k-points, bands at 175 k-points, spin-polarised): 27 s on 16 vCPUs (Intel Xeon).", "r²SCAN single point with density of states (8 atoms, 216 k-points, 1,728-point k-mesh for the density of states, spin-polarised): 15 s on 16 vCPUs (Intel Xeon).", "r²SCAN+SOC single point with density of states (8 atoms, 216 k-points, 1,728-point k-mesh for the density of states): 37 s on 16 vCPUs (Intel Xeon).", "Together these used 52 vCPU-minutes."]}}